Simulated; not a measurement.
{"formula": "Tl2SeO4", "space_group": "Pnma", "property": "band gap under pressure", "method": {"name": "r²SCAN, from cells of slightly less and more volume with the shape and atoms relaxed, at 0 K", "program": "dft", "known_error": "In our tests of r²SCAN on nine mostly stiff crystals without moments, the gap's dE/d ln V was on average 1.0 eV from the measured one and its dE/dP 7 meV per GPa, though a soft crystal's error per GPa can be many times that."}, "notes": ["The slopes leave out spin–orbit coupling, which can change them.", "The remaining notes are on the crystal's structure and ground state.", "The gap in r²SCAN is typically 20 to 30% too narrow, by our tests.", "With spin–orbit coupling a gap in r²SCAN is usually too narrow, so it needn't be nearer the real one than the gap without."], "caution": "Some of these results are doubtful; see the notes after them.", "values": {"gap_slope_with_pressure_meV_per_GPa": null, "gap_slope_with_log_volume_eV": null, "least_direct_gap_slope_with_log_volume_eV": 2.38, "hydrostatic_bulk_modulus_GPa": 23.5}, "structure": {"cell": {"a": 8.008, "b": 5.873, "c": 11.26}, "sites": [["Tl", "4c", 0.0156, 0.25, 0.2226], ["Tl", "4c", 0.3251, 0.25, 0.9184], ["Se", "4c", 0.2932, 0.25, 0.5712], ["O", "4c", 0.2541, 0.25, 0.4265], ["O", "4c", 0.4951, 0.25, 0.5986], ["O", "8d", 0.2074, 0.0176, 0.6275]], "relaxed_in": "r²SCAN", "starting_structure": "a calculated one from the Materials Project"}, "ground_state": {"method": "r²SCAN", "program": "dft", "energy_above_hull_meV_per_atom": 0, "band_gap_eV": 3.82, "band_gap_with_spin_orbit_eV": 3.63, "magnetic_order": "none"}, "notes_on_the_results": {"notes": ["With 2% less and more volume (steps of 0.02 in ln V), and the shape and atoms relaxed, the pressure changes by +0.51 and −0.43 GPa, which is a bulk modulus of 23.5 GPa. Each 1% of volume changes a by 0.35%, b by 0.05% and c by 0.60%.", "The r²SCAN gap changes by −43 meV when squeezed and by +31 meV when stretched. Those make no single slope, as the bottom of the conduction bands moves to another k-point when squeezed. The squeezed side alone gives a dE/d ln V of 2.17 eV and the stretched side 1.57, and neither counts as a result.", "The least direct gap changes by −44 meV when squeezed and by +51 meV when stretched, so its dE/d ln V is 2.38 eV and its dE/dP is −101.3 meV per GPa.", "The remaining notes are on the crystal's structure and ground state.", "The ground state's band edges weren't searched for again with spin–orbit coupling, so its gap with that may be too wide."]}, "run_times": {"this_property": ["r²SCAN relaxation in a fixed cell, 8 runs (28 atoms, 80 k-points): from 17 s (4 steps) to 1.9 min (6 steps) on 16 vCPUs, summing to 7.2 min.", "r²SCAN single point with band energies, 3 runs (28 atoms, 16 k-points, bands at 37 k-points): 15 to 21 s each on 16 vCPUs (Intel Xeon), summing to 55 s.", "Together these used 2.2 vCPU-hours."]}}